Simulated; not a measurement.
{"formula": "Y6Fe2Al", "space_group": "Immm", "property": "relaxed structure and formation energy", "method": {"name": "r²SCAN", "program": "dft", "known_error": "On magnetic metals in our tests, it missed measured formation enthalpies by 0.08 eV per atom and volumes by 2% on average. Its competing phases and elements may have used any of our builds. Put on one zero, their energies agreed within 0.13 meV per atom in nine of ten, but about one magnetic run in fifty ended in another state."}, "notes": ["A learned potential took the relaxation's first steps, and DFT finished it. No distortion of lower symmetry was looked for, except any that an order of spins or orbitals brings, so the crystal may be unstable against one.", "The hull is built from a list of measured and predicted phases of these elements, in the same method. Most of those were relaxed by a learned potential and then loosely by DFT, which in a few left the potential's cell as it was.", "In our tests the cohesive energies of 22 transition metals missed by 0.4 eV per atom on average, and a compound carries its elements' errors in proportion.", "The states at the Fermi level are averaged over about 0.1 eV.", "A label such as Y1 counts that element's sites, in the structure's order.", "The formation energy is relative to hcp Y (ferromagnetic in r²SCAN, unlike the real metal; the moments lower that metal by about 40 meV per Y atom), ferromagnetic bcc Fe and fcc Al.", "Our list of phases has no other structure of this formula, so none was compared.", "r²SCAN puts the magnetic metals Cr, Fe and Co too low in energy beside many of their compounds, so one that has been made can seem unstable, most of all where that element is among its competing phases. In our tests, the formation energies of CoSb, Co₂P, Zr₂Co, HfCo₂, FeGe, FeSi and Cr₃Si lay about 0.1 to 0.2 eV per atom above measured ones, but those of Pt's alloys with Cr or Fe (CrPt₃, FePt, FePt₃ and Fe₃Pt) lay about as far below.", "r²SCAN can give a metal moments that are too large, or that the real one lacks, and can choose the wrong order."], "caution": "Some of these results are doubtful; see the notes after them.", "values": {"formation_energy_eV_per_atom": -0.074, "energy_above_hull_meV_per_atom": 43, "cohesive_energy_eV_per_atom": 4.26, "band_gap_eV": 0.0, "states_at_fermi_level_per_eV_per_atom": 0.72, "unenhanced_sommerfeld_coefficient_mJ_per_K2_per_mol_of_atoms": 1.7, "density_g_per_cm3": 4.8, "volume_Å3_per_atom": 25.82, "magnetic_order": "antiferromagnetic", "kind_of_order_is_decided_in_this_method": false, "net_moment_μB_per_formula_unit": 0.0, "dimensions_of_bonding": 3, "is_polar": false, "nearest_neighbours_Å": {"Fe–Fe": 2.19, "Y–Fe": 2.85, "Y–Al": 3.07}, "neighbours": {"Y1": "2 Fe at 2.92 and 3.27 Å, 2 Al at 3.07 and 3.32 Å and 8 Y at 3.50 to 3.58 Å", "Y2": "3 Fe (1 at 2.85 and 2 at 2.93 Å), 1 Al at 3.38 Å and 9 Y at 3.50 to 3.71 Å", "Y3": "3 Fe (2 at 2.97 and 1 at 3.27 Å), 2 Al at 3.20 and 3.70 Å and 9 Y at 3.56 to 3.65 Å", "Fe1 and Fe2": "1 Fe at 2.19 to 2.31 Å and 8 Y at 2.85 to 3.27 Å", "Al1": "12 Y (4 at 3.32, 4 at 3.38 and 4 at 3.70 Å) [icosahedron]", "Al2": "8 Y (4 at 3.07 and 4 at 3.20 Å)"}, "shortest_distances_of_other_pairs_Å": {"Fe–Al": 3.67}, "lowest_mixture_of_other_formulas": [{"formula": "Y", "share_of_atoms": 0.387}, {"formula": "Y2Al", "space_group": "Pnma", "share_of_atoms": 0.333, "formation_energy_eV_per_atom": -0.336, "structure_is_from": "the Materials Project"}, {"formula": "Y6Fe23", "space_group": "Fm-3m", "share_of_atoms": 0.28, "formation_energy_eV_per_atom": -0.017, "structure_is_from": "the Materials Project"}], "energy_above_that_mixture_meV_per_atom": 43}, "structure": {"cell": {"a": 9.547, "b": 9.65, "c": 10.088}, "sites": [["Y", "8l", 0, 0.2968, 0.2347], ["Y", "8m", 0.2036, 0, 0.1841], ["Y", "8n", 0.2789, 0.3155, 0], ["Fe", "4g", 0, 0.1196, 0], ["Fe", "4i", 0, 0, 0.3912], ["Al", "2b", 0, 0.5, 0.5], ["Al", "2d", 0.5, 0, 0.5]], "relaxed_in": "r²SCAN", "before_relaxation": {"source": "a calculated one from the Alexandria database", "space_group": "Immm", "cell": {"a": 9.486, "b": 9.581, "c": 10}, "sites": [["Y", "8l", 0, 0.2937, 0.2313], ["Y", "8m", 0.2037, 0, 0.1863], ["Y", "8n", 0.2841, 0.3132, 0], ["Fe", "4g", 0, 0.1158, 0], ["Fe", "4i", 0, 0, 0.3921], ["Al", "2b", 0, 0.5, 0.5], ["Al", "2d", 0.5, 0, 0.5]]}}, "notes_on_the_results": {"notes": ["The relaxed crystal is itself among the listed phases, one from Alexandria.", "The magnetic order is undecided, since the lowest states are too close to rank with confidence."]}, "run_times": {"relaxation_and_ground_state": ["The learned potential PET-OMat, first guess at the structure, which DFT may not use (18 atoms): 11 s on 4 vCPUs (AMD EPYC).", "r²SCAN single point, 2 runs (18 atoms): 21 s (96 k-points, light settings) and 33 s (3×3×3 k-mesh, spin-polarised) on 4 vCPUs (AMD EPYC).", "r²SCAN single point, 30 runs (spin-polarised): from 15 s (18 atoms, 96 k-points, light settings) to 2.9 min (72 atoms, 24 k-points, light settings) on 16 vCPUs (AMD EPYC), summing to 25 min.", "r²SCAN relaxation, 3 runs (spin-polarised): from 51 s (18 atoms, 96 k-points, 7 steps) to 77 s (36 atoms, 48 k-points, 6 steps) on 16 vCPUs (AMD EPYC), summing to 3.3 min.", "r²SCAN single point with band energies (36 atoms, 96 k-points, bands at 84 k-points, spin-polarised): 2.7 min on 16 vCPUs (AMD EPYC).", "Together these used 8.4 vCPU-hours."]}}